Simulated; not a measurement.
{"material": "amorphous Hf₀.₆Mg₀.₄O₁.₆ on GaN", "family": "amorphous insulators on GaN and silicon carbide", "design": {"channel": "GaN", "host": "Hf", "guest": "Mg", "share": 0.4, "nitrogen": 0}, "what": "one periodic stack of amorphous Hf₀.₆Mg₀.₄O₁.₆ and GaN(0001), with two interfaces", "formula": "Ga120Hf27Mg18H18N120O81", "method": "Quenched from the melt with the learned potential PET-MAD, and partly relaxed in r²SCAN with the channel's inner planes held. The barriers use this stack's line-up, HSE06 edges for the channel, and dielectric-dependent PBE0 edges for the vibrating glass. The channel is two mirrored halves, whose backs are capped with hydrogen and face each other across a gap.", "check_against_measurements": {"summary": "Barriers for holes were compared with 18 photoemission values from three groups, mostly of simple oxides on GaN. A change of insulator within one group's values was 0.63 eV off, against 1.03 eV for predicting no change, but among the metal oxides alone it was hardly better than predicting no change. Barriers for electrons failed the same check (1.6 eV off, no better than no change), and oxynitrides, the interface's own dipole and the other properties are unchecked.", "properties": {"barrier for holes": {"bar": "missed, with an error in a change of 0.63 eV, where 0.5 was allowed and predicting no change gives 1.03", "least_change_taken_as_resolved": "0.65 eV"}}, "failed": {"barrier for electrons": "an error in a change of 1.63 eV, against a bar of 0.50 and 1.60 for predicting no change"}}, "known_limit": "Against 12 measured cases on GaN and SiC, ten of this method's conduction edges were within about 0.8 eV, as often high as low. MgO's was about 3 eV too low, and that of an oxide of Al and Ti 1.5 eV too high. So a change in the barrier for electrons between insulators was no better than predicting none.", "caveats": ["By our own rule, a cell is partly crystallised if its cations' strongest Bragg peak is over half a perfect crystal's. Glassy ones have 0.15 to 0.4 of it, and some lie between.", "The hybrid's gaps of these glasses can miss those of real films by about 2 eV either way. Silica's is 9.9 eV against a measured 8.9 (Afanas'ev and Stesmans, 2000), and MgO's barriers on GaN are 2.3 eV for holes and 0.1 for electrons, against a measured 1.2 and 2.8 (Supardan and colleagues, 2019)."], "against_photoemission": "This very pair wasn't compared. In the check's HfO₂ on GaN, the barrier for holes is 0.31 eV above the median of 2 series of measurements (whose values span 1.3 eV). This design may miss by another amount.", "quench_ps": 13.8, "partly_crystallised": false, "strongest_bragg_peak_of_the_cations": 0.264, "barriers_ev": {"electrons": 1.9, "holes": 1.183}, "r2scan_gap_at_one_k_point_ev": 2.401, "largest_force_left_ev_angstrom": 0.086, "structure_from_learned_potential": {"lattice_angstrom": [[9.567, 5.524, 0.0], [-9.567, 5.524, 0.0], [0.0, 0.0, 46.624]], "sites_fractional": [["Ga", 0.9989, 0.5051, 0.5997], ["Ga", 0.1664, 0.8369, 0.6047], ["Ga", 0.9978, 0.0018, 0.6032], ["Ga", 0.1645, 0.3364, 0.6003], ["Ga", 0.334, 0.671, 0.6007], ["Ga", 0.3313, 0.1688, 0.6023], ["Ga", 0.5004, 0.4995, 0.6007], ["Ga", 0.6656, 0.835, 0.6028], ["Ga", 0.5021, 0.003, 0.6022], ["Ga", 0.6682, 0.3332, 0.5982], ["Ga", 0.83, 0.6645, 0.602], ["Ga", 0.8359, 0.1711, 0.6015], ["N", 0.1683, 0.6736, 0.5881], ["N", 0.333, 0.0011, 0.5897], ["N", 0.1629, 0.1672, 0.5881], ["N", 0.3339, 0.502, 0.5879], ["N", 0.5019, 0.8372, 0.5879], ["N", 0.498, 0.3319, 0.5873], ["N", 0.6664, 0.6693, 0.5884], ["N", 0.8328, 0.0016, 0.5888], ["N", 0.6673, 0.1652, 0.587], ["N", 0.8322, 0.5027, 0.5862], ["N", 0.9985, 0.8349, 0.5898], ["N", 0.9999, 0.3377, 0.5872], ["Ga", 0.1673, 0.6684, 0.5462], ["Ga", 0.3331, 0.9997, 0.5469], ["Ga", 0.1659, 0.1662, 0.5463], ["Ga", 0.3334, 0.5003, 0.546], ["Ga", 0.5009, 0.8342, 0.5462], ["Ga", 0.499, 0.3327, 0.5457], ["Ga", 0.667, 0.6674, 0.5463], ["Ga", 0.8335, 0.0, 0.5466], ["Ga", 0.6667, 0.1656, 0.5456], ["Ga", 0.8334, 0.5008, 0.5451], ["Ga", 0.0002, 0.8337, 0.547], ["Ga", 0.9998, 0.3336, 0.5456], ["N", 0.0, 0.5, 0.5324], ["N", 0.1667, 0.8333, 0.5324], ["N", 0.0, 0.0, 0.5324], ["N", 0.1667, 0.3333, 0.5324], ["N", 0.3333, 0.6667, 0.5324], ["N", 0.3333, 0.1667, 0.5324], ["N", 0.5, 0.5, 0.5324], ["N", 0.6667, 0.8333, 0.5324], ["N", 0.5, 0.0, 0.5324], ["N", 0.6667, 0.3333, 0.5324], ["N", 0.8333, 0.6667, 0.5324], ["N", 0.8333, 0.1667, 0.5324], ["Ga", 0.0, 0.5, 0.4904], ["Ga", 0.1667, 0.8333, 0.4904], ["Ga", 0.0, 0.0, 0.4904], ["Ga", 0.1667, 0.3333, 0.4904], ["Ga", 0.3333, 0.6667, 0.4904], ["Ga", 0.3333, 0.1667, 0.4904], ["Ga", 0.5, 0.5, 0.4904], ["Ga", 0.6667, 0.8333, 0.4904], ["Ga", 0.5, 0.0, 0.4904], ["Ga", 0.6667, 0.3333, 0.4904], ["Ga", 0.8333, 0.6667, 0.4904], ["Ga", 0.8333, 0.1667, 0.4904], ["N", 0.1667, 0.6667, 0.4766], ["N", 0.3333, 1.0, 0.4766], ["N", 0.1667, 0.1667, 0.4766], ["N", 0.3333, 0.5, 0.4766], ["N", 0.5, 0.8333, 0.4766], ["N", 0.5, 0.3333, 0.4766], ["N", 0.6667, 0.6667, 0.4766], ["N", 0.8333, 1.0, 0.4766], ["N", 0.6667, 0.1667, 0.4766], ["N", 0.8333, 0.5, 0.4766], ["N", 0.0, 0.8333, 0.4766], ["N", 1.0, 0.3333, 0.4766], ["Ga", 0.1667, 0.6667, 0.4347], ["Ga", 0.3333, 1.0, 0.4347], ["Ga", 0.1667, 0.1667, 0.4347], ["Ga", 0.3333, 0.5, 0.4347], ["Ga", 0.5, 0.8333, 0.4347], ["Ga", 0.5, 0.3333, 0.4347], ["Ga", 0.6667, 0.6667, 0.4347], ["Ga", 0.8333, 1.0, 0.4347], ["Ga", 0.6667, 0.1667, 0.4347], ["Ga", 0.8333, 0.5, 0.4347], ["Ga", 0.0, 0.8333, 0.4347], ["Ga", 1.0, 0.3333, 0.4347], ["N", 0.0, 0.5, 0.4209], ["N", 0.1667, 0.8333, 0.4209], ["N", 0.0, 0.0, 0.4209], ["N", 0.1667, 0.3333, 0.4209], ["N", 0.3333, 0.6667, 0.4209], ["N", 0.3333, 0.1667, 0.4209], ["N", 0.5, 0.5, 0.4209], ["N", 0.6667, 0.8333, 0.4209], ["N", 0.5, 0.0, 0.4209], ["N", 0.6667, 0.3333, 0.4209], ["N", 0.8333, 0.6667, 0.4209], ["N", 0.8333, 0.1667, 0.4209], ["Ga", 0.0, 0.5, 0.379], ["Ga", 0.1667, 0.8333, 0.379], ["Ga", 0.0, 0.0, 0.379], ["Ga", 0.1667, 0.3333, 0.379], ["Ga", 0.3333, 0.6667, 0.379], ["Ga", 0.3333, 0.1667, 0.379], ["Ga", 0.5, 0.5, 0.379], ["Ga", 0.6667, 0.8333, 0.379], ["Ga", 0.5, 0.0, 0.379], ["Ga", 0.6667, 0.3333, 0.379], ["Ga", 0.8333, 0.6667, 0.379], ["Ga", 0.8333, 0.1667, 0.379], ["N", 0.1667, 0.6667, 0.3652], ["N", 0.3333, 1.0, 0.3652], ["N", 0.1667, 0.1667, 0.3652], ["N", 0.3333, 0.5, 0.3652], ["N", 0.5, 0.8333, 0.3652], ["N", 0.5, 0.3333, 0.3652], ["N", 0.6667, 0.6667, 0.3652], ["N", 0.8333, 1.0, 0.3652], ["N", 0.6667, 0.1667, 0.3652], ["N", 0.8333, 0.5, 0.3652], ["N", 0.0, 0.8333, 0.3652], ["N", 1.0, 0.3333, 0.3652], ["H", 0.3333, 1.0, 0.3434], ["H", 0.1667, 0.1667, 0.3434], ["H", 0.3333, 0.5, 0.3434], ["H", 0.5, 0.8333, 0.3434], ["H", 0.6667, 0.6667, 0.3434], ["H", 0.6667, 0.1667, 0.3434], ["H", 0.8333, 0.5, 0.3434], ["H", 0.0, 0.8333, 0.3434], ["H", 1.0, 0.3333, 0.3434], ["Ga", 0.0004, 0.4972, 0.9975], ["Ga", 0.1642, 0.8331, 0.0007], ["Ga", 0.0017, 0.0001, 0.0002], ["Ga", 0.1632, 0.3302, 0.0025], ["Ga", 0.333, 0.6604, 0.0021], ["Ga", 0.3372, 0.1692, 0.0012], ["Ga", 0.5091, 0.5028, 0.999], ["Ga", 0.6724, 0.8319, 0.9976], ["Ga", 0.5001, 0.9985, 0.0033], ["Ga", 0.671, 0.3334, 0.001], ["Ga", 0.8345, 0.6684, 0.9983], ["Ga", 0.8337, 0.1639, 0.0008], ["N", 0.1667, 0.6644, 0.0134], ["N", 0.3326, 0.9994, 0.0142], ["N", 0.1678, 0.1655, 0.0145], ["N", 0.3368, 0.4964, 0.0133], ["N", 0.5024, 0.8293, 0.0127], ["N", 0.5044, 0.335, 0.0141], ["N", 0.6707, 0.6693, 0.0139], ["N", 0.8342, 0.9978, 0.0138], ["N", 0.6673, 0.1645, 0.0148], ["N", 0.8379, 0.5024, 0.0126], ["N", 0.9999, 0.8339, 0.0137], ["N", 0.997, 0.333, 0.0142], ["Ga", 0.1658, 0.6658, 0.0555], ["Ga", 0.3327, 1.0, 0.0562], ["Ga", 0.1665, 0.1659, 0.0561], ["Ga", 0.3347, 0.4993, 0.0558], ["Ga", 0.5014, 0.8325, 0.0556], ["Ga", 0.5009, 0.3341, 0.0558], ["Ga", 0.6677, 0.6674, 0.0553], ["Ga", 0.8332, 0.9992, 0.0555], ["Ga", 0.6674, 0.1671, 0.0563], ["Ga", 0.8346, 0.5011, 0.055], ["Ga", 0.9993, 0.8332, 0.0556], ["Ga", 0.999, 0.3338, 0.0559], ["N", 0.0, 0.5, 0.0694], ["N", 0.1667, 0.8333, 0.0694], ["N", 0.0, 0.0, 0.0694], ["N", 0.1667, 0.3333, 0.0694], ["N", 0.3333, 0.6667, 0.0694], ["N", 0.3333, 0.1667, 0.0694], ["N", 0.5, 0.5, 0.0694], ["N", 0.6667, 0.8333, 0.0694], ["N", 0.5, 0.0, 0.0694], ["N", 0.6667, 0.3333, 0.0694], ["N", 0.8333, 0.6667, 0.0694], ["N", 0.8333, 0.1667, 0.0694], ["Ga", 0.0, 0.5, 0.1114], ["Ga", 0.1667, 0.8333, 0.1114], ["Ga", 0.0, 0.0, 0.1114], ["Ga", 0.1667, 0.3333, 0.1114], ["Ga", 0.3333, 0.6667, 0.1114], ["Ga", 0.3333, 0.1667, 0.1114], ["Ga", 0.5, 0.5, 0.1114], ["Ga", 0.6667, 0.8333, 0.1114], ["Ga", 0.5, 0.0, 0.1114], ["Ga", 0.6667, 0.3333, 0.1114], ["Ga", 0.8333, 0.6667, 0.1114], ["Ga", 0.8333, 0.1667, 0.1114], ["N", 0.1667, 0.6667, 0.1251], ["N", 0.3333, 1.0, 0.1251], ["N", 0.1667, 0.1667, 0.1251], ["N", 0.3333, 0.5, 0.1251], ["N", 0.5, 0.8333, 0.1251], ["N", 0.5, 0.3333, 0.1251], ["N", 0.6667, 0.6667, 0.1251], ["N", 0.8333, 1.0, 0.1251], ["N", 0.6667, 0.1667, 0.1251], ["N", 0.8333, 0.5, 0.1251], ["N", 0.0, 0.8333, 0.1251], ["N", 1.0, 0.3333, 0.1251], ["Ga", 0.1667, 0.6667, 0.1671], ["Ga", 0.3333, 1.0, 0.1671], ["Ga", 0.1667, 0.1667, 0.1671], ["Ga", 0.3333, 0.5, 0.1671], ["Ga", 0.5, 0.8333, 0.1671], ["Ga", 0.5, 0.3333, 0.1671], ["Ga", 0.6667, 0.6667, 0.1671], ["Ga", 0.8333, 1.0, 0.1671], ["Ga", 0.6667, 0.1667, 0.1671], ["Ga", 0.8333, 0.5, 0.1671], ["Ga", 0.0, 0.8333, 0.1671], ["Ga", 1.0, 0.3333, 0.1671], ["N", 0.0, 0.5, 0.1808], ["N", 0.1667, 0.8333, 0.1808], ["N", 0.0, 0.0, 0.1808], ["N", 0.1667, 0.3333, 0.1808], ["N", 0.3333, 0.6667, 0.1808], ["N", 0.3333, 0.1667, 0.1808], ["N", 0.5, 0.5, 0.1808], ["N", 0.6667, 0.8333, 0.1808], ["N", 0.5, 0.0, 0.1808], ["N", 0.6667, 0.3333, 0.1808], ["N", 0.8333, 0.6667, 0.1808], ["N", 0.8333, 0.1667, 0.1808], ["Ga", 0.0, 0.5, 0.2228], ["Ga", 0.1667, 0.8333, 0.2228], ["Ga", 0.0, 0.0, 0.2228], ["Ga", 0.1667, 0.3333, 0.2228], ["Ga", 0.3333, 0.6667, 0.2228], ["Ga", 0.3333, 0.1667, 0.2228], ["Ga", 0.5, 0.5, 0.2228], ["Ga", 0.6667, 0.8333, 0.2228], ["Ga", 0.5, 0.0, 0.2228], ["Ga", 0.6667, 0.3333, 0.2228], ["Ga", 0.8333, 0.6667, 0.2228], ["Ga", 0.8333, 0.1667, 0.2228], ["N", 0.1667, 0.6667, 0.2365], ["N", 0.3333, 1.0, 0.2365], ["N", 0.1667, 0.1667, 0.2365], ["N", 0.3333, 0.5, 0.2365], ["N", 0.5, 0.8333, 0.2365], ["N", 0.5, 0.3333, 0.2365], ["N", 0.6667, 0.6667, 0.2365], ["N", 0.8333, 1.0, 0.2365], ["N", 0.6667, 0.1667, 0.2365], ["N", 0.8333, 0.5, 0.2365], ["N", 0.0, 0.8333, 0.2365], ["N", 1.0, 0.3333, 0.2365], ["H", 0.3333, 1.0, 0.2584], ["H", 0.1667, 0.1667, 0.2584], ["H", 0.3333, 0.5, 0.2584], ["H", 0.5, 0.8333, 0.2584], ["H", 0.6667, 0.6667, 0.2584], ["H", 0.6667, 0.1667, 0.2584], ["H", 0.8333, 0.5, 0.2584], ["H", 0.0, 0.8333, 0.2584], ["H", 1.0, 0.3333, 0.2584], ["Mg", 0.0145, 0.3819, 0.6619], ["O", 0.8312, 0.5747, 0.8453], ["Hf", 0.4107, 0.4931, 0.8889], ["O", 0.3801, 0.4698, 0.8086], ["Hf", 0.9969, 0.6639, 0.6657], ["O", 0.3459, 0.2013, 0.7971], ["O", 0.2374, 0.3582, 0.6915], ["Hf", 0.8705, 0.4457, 0.7181], ["O", 0.6679, 0.3109, 0.9618], ["O", 0.484, 0.2064, 0.8546], ["O", 0.1635, 0.3465, 0.6407], ["O", 0.7732, 0.7912, 0.7001], ["Mg", 0.6058, 0.8779, 0.8918], ["Hf", 0.6416, 0.1428, 0.9397], ["Mg", 0.0729, 0.4347, 0.7624], ["Mg", 0.7949, 0.155, 0.8689], ["Hf", 0.4814, 0.0403, 0.8366], ["O", 0.2453, 0.559, 0.7396], ["Hf", 0.8111, 0.629, 0.8029], ["O", 0.7923, 0.3378, 0.8667], ["O", 0.704, 0.4415, 0.7397], ["O", 0.1447, 0.5267, 0.8002], ["Mg", 0.4433, 0.4043, 0.7764], ["O", 0.991, 0.0161, 0.6442], ["O", 0.7001, 0.832, 0.9577], ["O", 0.3484, 0.8532, 0.6921], ["O", 0.3409, 0.3193, 0.7409], ["Mg", 0.3749, 0.0964, 0.8887], ["O", 0.1639, 0.827, 0.9611], ["O", 0.6066, 0.277, 0.6878], ["O", 0.0166, 0.4994, 0.9571], ["O", 0.8496, 0.4352, 0.7998], ["Hf", 0.15, 0.1642, 0.7311], ["O", 0.4952, 0.1746, 0.7483], ["Mg", 0.8823, 0.1788, 0.7229], ["O", 0.5392, 0.4718, 0.6987], ["O", 0.2251, 0.5188, 0.8937], ["O", 0.5575, 0.4523, 0.9083], ["Hf", 0.2265, 0.467, 0.8318], ["O", 0.7417, 0.7429, 0.823], ["Hf", 0.8187, 0.9408, 0.6732], ["O", 0.7989, 0.8541, 0.9043], ["O", 0.6059, 0.9902, 0.8561], ["Hf", 0.1734, 0.4811, 0.9364], ["O", 0.502, 0.4861, 0.6405], ["O", 0.6252, 0.4481, 0.7936], ["O", 0.0571, 0.5522, 0.6912], ["O", 0.8469, 0.6803, 0.9591], ["O", 0.0185, 0.1628, 0.9114], ["O", 0.4888, 0.9869, 0.9624], ["Mg", 0.2125, 0.6972, 0.7189], ["Mg", 0.3501, 0.5103, 0.6575], ["O", 0.1352, 0.3222, 0.9633], ["Hf", 0.3214, 0.817, 0.9434], ["O", 0.2451, 0.8358, 0.7558], ["O", 0.2556, 0.1217, 0.6971], ["O", 0.0276, 0.7468, 0.7985], ["Hf", 0.3695, 0.5079, 0.721], ["Hf", 0.1849, 0.1866, 0.9386], ["O", 0.8255, 0.291, 0.7487], ["O", 0.3858, 0.6401, 0.8519], ["O", 0.1464, 0.0111, 0.7552], ["O", 0.8392, 0.7135, 0.7591], ["Hf", 0.6785, 0.3063, 0.7739], ["Hf", 0.6915, 0.6576, 0.9305], ["Mg", 0.542, 0.6272, 0.8287], ["O", 0.3021, 0.1651, 0.641], ["O", 0.6714, 0.3242, 0.6375], ["Hf", 0.9424, 0.4656, 0.8374], ["O", 0.06, 0.9556, 0.8539], ["Hf", 0.698, 0.6212, 0.7259], ["O", 0.1193, 0.6512, 0.8487], ["Hf", 0.684, 0.1754, 0.665], ["Hf", 0.0879, 0.1335, 0.8715], ["O", 0.3176, 0.6472, 0.9599], ["Hf", 0.2713, 0.7186, 0.8789], ["Mg", 0.5173, 0.3345, 0.9425], ["O", 0.5453, 0.4897, 0.8559], ["O", 0.522, 0.0084, 0.6426], ["Mg", 0.8533, 0.8649, 0.8561], ["O", 0.6687, 0.8434, 0.6429], ["O", 0.8476, 0.1964, 0.6409], ["O", 0.1475, 0.8341, 0.645], ["O", 0.0137, 0.587, 0.7457], ["O", 0.0258, 0.3435, 0.8451], ["O", 0.5379, 0.6786, 0.904], ["O", 0.4268, 0.8543, 0.9071], ["Hf", 0.6937, 0.451, 0.8768], ["O", 0.863, 0.2896, 0.6921], ["O", 0.8147, 0.5631, 0.6923], ["Mg", 0.4719, 0.2735, 0.7156], ["O", 0.2212, 0.1149, 0.9019], ["O", 0.9881, 0.0979, 0.6983], ["O", 0.3547, 0.6782, 0.6398], ["O", 0.3003, 0.3873, 0.9239], ["O", 0.0747, 0.8025, 0.7048], ["O", 0.5533, 0.5181, 0.9608], ["Mg", 0.4144, 0.3148, 0.8323], ["Hf", 0.3471, 0.0513, 0.7755], ["O", 0.8181, 0.6329, 0.6417], ["O", 0.0122, 0.0275, 0.9602], ["Mg", 0.1949, 0.7205, 0.7914], ["O", 0.8068, 0.1365, 0.9617], ["O", 0.2573, 0.3179, 0.8565], ["O", 0.8175, 0.5911, 0.9063], ["O", 0.5345, 0.5867, 0.7492], ["O", 0.5632, 0.131, 0.7983], ["O", 0.1587, 0.6883, 0.9153], ["O", 0.3096, 0.9185, 0.8653], ["Hf", 0.046, 0.7946, 0.7483], ["O", 0.3127, 0.9119, 0.81], ["Mg", 0.979, 0.6464, 0.9368], ["Hf", 0.8485, 0.0073, 0.9342], ["Hf", 0.4796, 0.828, 0.6684], ["O", 0.8922, 0.0568, 0.8592], ["O", 0.6809, 0.0023, 0.6875], ["Mg", 0.2462, 0.9479, 0.6812], ["Mg", 0.14, 0.8501, 0.8372], ["Hf", 0.6442, 0.4596, 0.6632], ["O", 0.341, 0.1925, 0.9619], ["Hf", 0.1664, 0.1835, 0.6645], ["O", 0.4415, 0.6539, 0.6901], ["O", 0.9991, 0.521, 0.6386], ["O", 0.0482, 0.2502, 0.7482], ["O", 0.7264, 0.0687, 0.9098], ["O", 0.531, 0.191, 0.9144]]}, "structure_after_r2scan": {"lattice_angstrom": [[9.567, 5.524, 0.0], [-9.567, 5.524, 0.0], [0.0, 0.0, 46.624]], "sites_fractional": [["Ga", 0.9978, 0.5039, 0.5999], ["Ga", 0.1644, 0.8355, 0.6047], ["Ga", 0.9958, 0.0004, 0.6033], ["Ga", 0.163, 0.3351, 0.6004], ["Ga", 0.3329, 0.6698, 0.6009], ["Ga", 0.3298, 0.1679, 0.6026], ["Ga", 0.499, 0.4987, 0.6009], ["Ga", 0.664, 0.8339, 0.6029], ["Ga", 0.5003, 0.0013, 0.6023], ["Ga", 0.6673, 0.3325, 0.5984], ["Ga", 0.8284, 0.6632, 0.6021], ["Ga", 0.8341, 0.1702, 0.6017], ["N", 0.1673, 0.6725, 0.5882], ["N", 0.3315, 0.0002, 0.5897], ["N", 0.1615, 0.166, 0.5881], ["N", 0.3325, 0.501, 0.5879], ["N", 0.5006, 0.8361, 0.5879], ["N", 0.4971, 0.3312, 0.5875], ["N", 0.6649, 0.6683, 0.5885], ["N", 0.8313, 0.0008, 0.5888], ["N", 0.6656, 0.1643, 0.5872], ["N", 0.8313, 0.5018, 0.5863], ["N", 0.997, 0.8338, 0.5898], ["N", 0.9986, 0.3367, 0.5872], ["Ga", 0.1671, 0.6683, 0.5464], ["Ga", 0.3329, 0.9996, 0.5471], ["Ga", 0.1656, 0.1661, 0.5464], ["Ga", 0.3333, 0.5002, 0.5461], ["Ga", 0.5007, 0.8341, 0.5463], ["Ga", 0.4989, 0.3327, 0.5459], ["Ga", 0.6669, 0.6674, 0.5464], ["Ga", 0.8332, 1.0, 0.5467], ["Ga", 0.6665, 0.1655, 0.5457], ["Ga", 0.8334, 0.5008, 0.5453], ["Ga", 0.9999, 0.8336, 0.5471], ["Ga", 0.9996, 0.3336, 0.5457], ["N", 0.0, 0.5, 0.5324], ["N", 0.1667, 0.8333, 0.5324], ["N", 0.0, 0.0, 0.5324], ["N", 0.1667, 0.3333, 0.5324], ["N", 0.3333, 0.6667, 0.5324], ["N", 0.3333, 0.1667, 0.5324], ["N", 0.5, 0.5, 0.5324], ["N", 0.6667, 0.8333, 0.5324], ["N", 0.5, 0.0, 0.5324], ["N", 0.6667, 0.3333, 0.5324], ["N", 0.8333, 0.6667, 0.5324], ["N", 0.8333, 0.1667, 0.5324], ["Ga", 0.0, 0.5, 0.4904], ["Ga", 0.1667, 0.8333, 0.4904], ["Ga", 0.0, 0.0, 0.4904], ["Ga", 0.1667, 0.3333, 0.4904], ["Ga", 0.3333, 0.6667, 0.4904], ["Ga", 0.3333, 0.1667, 0.4904], ["Ga", 0.5, 0.5, 0.4904], ["Ga", 0.6667, 0.8333, 0.4904], ["Ga", 0.5, 0.0, 0.4904], ["Ga", 0.6667, 0.3333, 0.4904], ["Ga", 0.8333, 0.6667, 0.4904], ["Ga", 0.8333, 0.1667, 0.4904], ["N", 0.1667, 0.6667, 0.4766], ["N", 0.3333, 1.0, 0.4766], ["N", 0.1667, 0.1667, 0.4766], ["N", 0.3333, 0.5, 0.4766], ["N", 0.5, 0.8333, 0.4766], ["N", 0.5, 0.3333, 0.4766], ["N", 0.6667, 0.6667, 0.4766], ["N", 0.8333, 1.0, 0.4766], ["N", 0.6667, 0.1667, 0.4766], ["N", 0.8333, 0.5, 0.4766], ["N", 0.0, 0.8333, 0.4766], ["N", 1.0, 0.3333, 0.4766], ["Ga", 0.1667, 0.6667, 0.4347], ["Ga", 0.3333, 1.0, 0.4347], ["Ga", 0.1667, 0.1667, 0.4347], ["Ga", 0.3333, 0.5, 0.4347], ["Ga", 0.5, 0.8333, 0.4347], ["Ga", 0.5, 0.3333, 0.4347], ["Ga", 0.6667, 0.6667, 0.4347], ["Ga", 0.8333, 1.0, 0.4347], ["Ga", 0.6667, 0.1667, 0.4347], ["Ga", 0.8333, 0.5, 0.4347], ["Ga", 0.0, 0.8333, 0.4347], ["Ga", 1.0, 0.3333, 0.4347], ["N", 0.0, 0.5, 0.4209], ["N", 0.1667, 0.8333, 0.4209], ["N", 0.0, 0.0, 0.4209], ["N", 0.1667, 0.3333, 0.4209], ["N", 0.3333, 0.6667, 0.4209], ["N", 0.3333, 0.1667, 0.4209], ["N", 0.5, 0.5, 0.4209], ["N", 0.6667, 0.8333, 0.4209], ["N", 0.5, 0.0, 0.4209], ["N", 0.6667, 0.3333, 0.4209], ["N", 0.8333, 0.6667, 0.4209], ["N", 0.8333, 0.1667, 0.4209], ["Ga", 0.0, 0.5, 0.379], ["Ga", 0.1667, 0.8333, 0.379], ["Ga", 0.0, 0.0, 0.379], ["Ga", 0.1667, 0.3333, 0.379], ["Ga", 0.3333, 0.6667, 0.379], ["Ga", 0.3333, 0.1667, 0.379], ["Ga", 0.5, 0.5, 0.379], ["Ga", 0.6667, 0.8333, 0.379], ["Ga", 0.5, 0.0, 0.379], ["Ga", 0.6667, 0.3333, 0.379], ["Ga", 0.8333, 0.6667, 0.379], ["Ga", 0.8333, 0.1667, 0.379], ["N", 0.1667, 0.6667, 0.3652], ["N", 0.3333, 1.0, 0.3652], ["N", 0.1667, 0.1667, 0.3652], ["N", 0.3333, 0.5, 0.3652], ["N", 0.5, 0.8333, 0.3652], ["N", 0.5, 0.3333, 0.3652], ["N", 0.6667, 0.6667, 0.3652], ["N", 0.8333, 1.0, 0.3652], ["N", 0.6667, 0.1667, 0.3652], ["N", 0.8333, 0.5, 0.3652], ["N", 0.0, 0.8333, 0.3652], ["N", 1.0, 0.3333, 0.3652], ["H", 0.3333, 1.0, 0.3434], ["H", 0.1667, 0.1667, 0.3434], ["H", 0.3333, 0.5, 0.3434], ["H", 0.5, 0.8333, 0.3434], ["H", 0.6667, 0.6667, 0.3434], ["H", 0.6667, 0.1667, 0.3434], ["H", 0.8333, 0.5, 0.3434], ["H", 0.0, 0.8333, 0.3434], ["H", 1.0, 0.3333, 0.3434], ["Ga", 0.0006, 0.4968, 0.9975], ["Ga", 0.1648, 0.8331, 0.0006], ["Ga", 0.0021, 0.0003, 0.0001], ["Ga", 0.1636, 0.33, 0.0024], ["Ga", 0.3334, 0.6603, 0.0017], ["Ga", 0.3377, 0.1694, 0.001], ["Ga", 0.5098, 0.5028, 0.9988], ["Ga", 0.6729, 0.8315, 0.9975], ["Ga", 0.5007, 0.9988, 0.0026], ["Ga", 0.6715, 0.3329, 0.0008], ["Ga", 0.8349, 0.6681, 0.9981], ["Ga", 0.8339, 0.1636, 0.0004], ["N", 0.1673, 0.6642, 0.0134], ["N", 0.3337, 0.9997, 0.0141], ["N", 0.1685, 0.1656, 0.0145], ["N", 0.3373, 0.4966, 0.0133], ["N", 0.5028, 0.8296, 0.0126], ["N", 0.5052, 0.3349, 0.0141], ["N", 0.6714, 0.6691, 0.0139], ["N", 0.8347, 0.9978, 0.0137], ["N", 0.6677, 0.164, 0.0147], ["N", 0.8381, 0.5021, 0.0126], ["N", 0.0004, 0.8339, 0.0136], ["N", 0.9971, 0.3325, 0.0142], ["Ga", 0.1658, 0.6658, 0.0554], ["Ga", 0.3329, 0.0, 0.0559], ["Ga", 0.1665, 0.1659, 0.056], ["Ga", 0.3347, 0.4994, 0.0556], ["Ga", 0.5014, 0.8326, 0.0554], ["Ga", 0.5009, 0.3341, 0.0556], ["Ga", 0.6678, 0.6674, 0.0552], ["Ga", 0.8332, 0.9992, 0.0554], ["Ga", 0.6673, 0.167, 0.0561], ["Ga", 0.8346, 0.5011, 0.0548], ["Ga", 0.9993, 0.8332, 0.0554], ["Ga", 0.9988, 0.3337, 0.0558], ["N", 0.0, 0.5, 0.0694], ["N", 0.1667, 0.8333, 0.0694], ["N", 0.0, 0.0, 0.0694], ["N", 0.1667, 0.3333, 0.0694], ["N", 0.3333, 0.6667, 0.0694], ["N", 0.3333, 0.1667, 0.0694], ["N", 0.5, 0.5, 0.0694], ["N", 0.6667, 0.8333, 0.0694], ["N", 0.5, 0.0, 0.0694], ["N", 0.6667, 0.3333, 0.0694], ["N", 0.8333, 0.6667, 0.0694], ["N", 0.8333, 0.1667, 0.0694], ["Ga", 0.0, 0.5, 0.1114], ["Ga", 0.1667, 0.8333, 0.1114], ["Ga", 0.0, 0.0, 0.1114], ["Ga", 0.1667, 0.3333, 0.1114], ["Ga", 0.3333, 0.6667, 0.1114], ["Ga", 0.3333, 0.1667, 0.1114], ["Ga", 0.5, 0.5, 0.1114], ["Ga", 0.6667, 0.8333, 0.1114], ["Ga", 0.5, 0.0, 0.1114], ["Ga", 0.6667, 0.3333, 0.1114], ["Ga", 0.8333, 0.6667, 0.1114], ["Ga", 0.8333, 0.1667, 0.1114], ["N", 0.1667, 0.6667, 0.1251], ["N", 0.3333, 1.0, 0.1251], ["N", 0.1667, 0.1667, 0.1251], ["N", 0.3333, 0.5, 0.1251], ["N", 0.5, 0.8333, 0.1251], ["N", 0.5, 0.3333, 0.1251], ["N", 0.6667, 0.6667, 0.1251], ["N", 0.8333, 1.0, 0.1251], ["N", 0.6667, 0.1667, 0.1251], ["N", 0.8333, 0.5, 0.1251], ["N", 0.0, 0.8333, 0.1251], ["N", 1.0, 0.3333, 0.1251], ["Ga", 0.1667, 0.6667, 0.1671], ["Ga", 0.3333, 1.0, 0.1671], ["Ga", 0.1667, 0.1667, 0.1671], ["Ga", 0.3333, 0.5, 0.1671], ["Ga", 0.5, 0.8333, 0.1671], ["Ga", 0.5, 0.3333, 0.1671], ["Ga", 0.6667, 0.6667, 0.1671], ["Ga", 0.8333, 1.0, 0.1671], ["Ga", 0.6667, 0.1667, 0.1671], ["Ga", 0.8333, 0.5, 0.1671], ["Ga", 0.0, 0.8333, 0.1671], ["Ga", 1.0, 0.3333, 0.1671], ["N", 0.0, 0.5, 0.1808], ["N", 0.1667, 0.8333, 0.1808], ["N", 0.0, 0.0, 0.1808], ["N", 0.1667, 0.3333, 0.1808], ["N", 0.3333, 0.6667, 0.1808], ["N", 0.3333, 0.1667, 0.1808], ["N", 0.5, 0.5, 0.1808], ["N", 0.6667, 0.8333, 0.1808], ["N", 0.5, 0.0, 0.1808], ["N", 0.6667, 0.3333, 0.1808], ["N", 0.8333, 0.6667, 0.1808], ["N", 0.8333, 0.1667, 0.1808], ["Ga", 0.0, 0.5, 0.2228], ["Ga", 0.1667, 0.8333, 0.2228], ["Ga", 0.0, 0.0, 0.2228], ["Ga", 0.1667, 0.3333, 0.2228], ["Ga", 0.3333, 0.6667, 0.2228], ["Ga", 0.3333, 0.1667, 0.2228], ["Ga", 0.5, 0.5, 0.2228], ["Ga", 0.6667, 0.8333, 0.2228], ["Ga", 0.5, 0.0, 0.2228], ["Ga", 0.6667, 0.3333, 0.2228], ["Ga", 0.8333, 0.6667, 0.2228], ["Ga", 0.8333, 0.1667, 0.2228], ["N", 0.1667, 0.6667, 0.2365], ["N", 0.3333, 1.0, 0.2365], ["N", 0.1667, 0.1667, 0.2365], ["N", 0.3333, 0.5, 0.2365], ["N", 0.5, 0.8333, 0.2365], ["N", 0.5, 0.3333, 0.2365], ["N", 0.6667, 0.6667, 0.2365], ["N", 0.8333, 1.0, 0.2365], ["N", 0.6667, 0.1667, 0.2365], ["N", 0.8333, 0.5, 0.2365], ["N", 0.0, 0.8333, 0.2365], ["N", 1.0, 0.3333, 0.2365], ["H", 0.3333, 1.0, 0.2584], ["H", 0.1667, 0.1667, 0.2584], ["H", 0.3333, 0.5, 0.2584], ["H", 0.5, 0.8333, 0.2584], ["H", 0.6667, 0.6667, 0.2584], ["H", 0.6667, 0.1667, 0.2584], ["H", 0.8333, 0.5, 0.2584], ["H", 0.0, 0.8333, 0.2584], ["H", 1.0, 0.3333, 0.2584], ["Mg", 0.0094, 0.3777, 0.6621], ["O", 0.823, 0.5677, 0.845], ["Hf", 0.4102, 0.4926, 0.8887], ["O", 0.3682, 0.4599, 0.8086], ["Hf", 0.992, 0.6603, 0.6657], ["O", 0.3372, 0.1923, 0.7974], ["O", 0.2302, 0.3555, 0.6916], ["Hf", 0.8662, 0.4432, 0.7182], ["O", 0.6664, 0.3068, 0.9619], ["O", 0.4816, 0.2032, 0.8542], ["O", 0.1601, 0.3438, 0.6406], ["O", 0.7662, 0.7858, 0.7], ["Mg", 0.6021, 0.8794, 0.8902], ["Hf", 0.6426, 0.1414, 0.9389], ["Mg", 0.0591, 0.4249, 0.763], ["Mg", 0.8004, 0.1559, 0.8673], ["Hf", 0.4777, 0.0369, 0.8358], ["O", 0.2365, 0.5543, 0.741], ["Hf", 0.8048, 0.6223, 0.8021], ["O", 0.7885, 0.3332, 0.8664], ["O", 0.7006, 0.4399, 0.7396], ["O", 0.1307, 0.5163, 0.8013], ["Mg", 0.4317, 0.3933, 0.7766], ["O", 0.9869, 0.0136, 0.6442], ["O", 0.7002, 0.8299, 0.958], ["O", 0.3436, 0.8504, 0.692], ["O", 0.3295, 0.3142, 0.741], ["Mg", 0.3767, 0.0922, 0.8885], ["O", 0.165, 0.8265, 0.9611], ["O", 0.5958, 0.27, 0.6874], ["O", 0.0168, 0.4979, 0.9573], ["O", 0.8408, 0.431, 0.7992], ["Hf", 0.1402, 0.1578, 0.7315], ["O", 0.4863, 0.1745, 0.748], ["Mg", 0.8722, 0.1719, 0.7229], ["O", 0.5319, 0.4667, 0.6988], ["O", 0.2241, 0.5162, 0.8936], ["O", 0.5546, 0.4508, 0.9082], ["Hf", 0.2172, 0.4575, 0.8325], ["O", 0.7352, 0.735, 0.8226], ["Hf", 0.8141, 0.9372, 0.6734], ["O", 0.8074, 0.848, 0.9056], ["O", 0.6058, 0.9917, 0.855], ["Hf", 0.1725, 0.4789, 0.9363], ["O", 0.4985, 0.4845, 0.6406], ["O", 0.6161, 0.4425, 0.7931], ["O", 0.0518, 0.5485, 0.6915], ["O", 0.8473, 0.6769, 0.959], ["O", 0.0183, 0.1586, 0.9115], ["O", 0.4885, 0.9861, 0.9618], ["Mg", 0.2074, 0.6934, 0.7189], ["Mg", 0.3464, 0.5075, 0.6582], ["O", 0.1367, 0.3222, 0.9634], ["Hf", 0.3198, 0.8148, 0.9429], ["O", 0.2394, 0.8323, 0.7551], ["O", 0.2479, 0.1176, 0.6972], ["O", 0.0217, 0.738, 0.7986], ["Hf", 0.3601, 0.5038, 0.7218], ["Hf", 0.185, 0.1853, 0.9383], ["O", 0.8207, 0.2884, 0.7488], ["O", 0.3786, 0.6341, 0.8515], ["O", 0.1388, 0.0057, 0.7553], ["O", 0.8331, 0.7101, 0.7589], ["Hf", 0.6704, 0.3025, 0.7733], ["Hf", 0.6931, 0.6543, 0.9298], ["Mg", 0.5345, 0.6181, 0.8278], ["O", 0.2988, 0.1646, 0.6412], ["O", 0.6705, 0.3236, 0.6377], ["Hf", 0.9374, 0.4633, 0.8366], ["O", 0.058, 0.946, 0.8541], ["Hf", 0.6895, 0.6156, 0.7262], ["O", 0.1131, 0.6463, 0.8495], ["Hf", 0.6784, 0.1723, 0.6651], ["Hf", 0.0846, 0.1225, 0.8718], ["O", 0.3176, 0.6464, 0.9599], ["Hf", 0.2683, 0.7153, 0.8784], ["Mg", 0.5184, 0.3333, 0.9423], ["O", 0.5373, 0.4822, 0.8555], ["O", 0.5183, 0.0048, 0.6426], ["Mg", 0.8515, 0.8549, 0.8556], ["O", 0.6656, 0.8415, 0.6428], ["O", 0.8431, 0.1942, 0.6409], ["O", 0.1427, 0.8304, 0.6448], ["O", 0.0079, 0.5843, 0.746], ["O", 0.0142, 0.3352, 0.8454], ["O", 0.5405, 0.6804, 0.9026], ["O", 0.4249, 0.8539, 0.9066], ["Hf", 0.6862, 0.4412, 0.8763], ["O", 0.8556, 0.2856, 0.6921], ["O", 0.8092, 0.5581, 0.6921], ["Mg", 0.4574, 0.2649, 0.7145], ["O", 0.2224, 0.11, 0.9022], ["O", 0.9814, 0.0938, 0.6983], ["O", 0.3533, 0.6758, 0.6399], ["O", 0.2997, 0.3858, 0.9239], ["O", 0.0689, 0.7986, 0.7045], ["O", 0.554, 0.5158, 0.9608], ["Mg", 0.4052, 0.3068, 0.8324], ["Hf", 0.3415, 0.045, 0.7752], ["O", 0.8144, 0.6307, 0.6416], ["O", 0.0122, 0.0282, 0.9604], ["Mg", 0.1888, 0.7114, 0.7899], ["O", 0.8051, 0.1346, 0.9615], ["O", 0.2484, 0.3089, 0.8567], ["O", 0.8136, 0.5803, 0.9063], ["O", 0.5264, 0.582, 0.7494], ["O", 0.5562, 0.1249, 0.7971], ["O", 0.158, 0.6845, 0.9154], ["O", 0.3092, 0.9149, 0.8646], ["Hf", 0.0399, 0.7909, 0.7479], ["O", 0.3091, 0.9043, 0.8093], ["Mg", 0.9765, 0.6412, 0.9361], ["Hf", 0.8474, 0.0028, 0.9339], ["Hf", 0.4757, 0.8245, 0.6689], ["O", 0.8884, 0.0461, 0.8598], ["O", 0.6757, 0.9981, 0.6877], ["Mg", 0.2408, 0.9445, 0.6811], ["Mg", 0.1373, 0.8427, 0.8365], ["Hf", 0.6386, 0.4557, 0.6634], ["O", 0.3413, 0.192, 0.9618], ["Hf", 0.1613, 0.1807, 0.6645], ["O", 0.4333, 0.6503, 0.691], ["O", 0.9959, 0.5179, 0.6387], ["O", 0.0375, 0.242, 0.7486], ["O", 0.7259, 0.0634, 0.9094], ["O", 0.5386, 0.1966, 0.9131]]}, "definitions": "The barrier for holes is the channel's valence edge less the insulator's, and that for electrons is the insulator's conduction edge less the channel's. By our own rule, the glass's valence edge passes over one filled level for every 20 anions, which in oxides usually puts it 0.2 to 0.7 eV under the highest, and with nitrogen can put it further. Its conduction edge passes over up to as many empty levels that are spread over fewer than ten atoms.", "run_times": ["r²SCAN and HSE06 on the channel's crystal (4 atoms): 11 s on 16 vCPUs (Intel Xeon).", "melt, quench and vibrations of the glass with PET-MAD, 6 runs (104 atoms): 1,534 to 2,556 s each on 4 vCPUs (AMD EPYC).", "r²SCAN relaxation of the glass in the DFT code, 6 runs (104 atoms): 89 to 651 s each on 16 vCPUs (AMD EPYC, Intel Xeon).", "levels of the glass in the DFT code, once with HSE06 and twice with dielectric-dependent PBE0, 6 runs (104 atoms): 507 to 1,567 s each on 16 vCPUs (AMD EPYC, Intel Xeon).", "melt and quench of the insulator on the channel with PET-MAD, 10 runs (294 atoms): 1,139 to 3,382 s each on 16 vCPUs (AMD EPYC).", "r²SCAN relaxation of the stack in the DFT code, 10 runs (384 atoms): 464 to 946 s each on 16 vCPUs (AMD EPYC, Intel Xeon)."]}